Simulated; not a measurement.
{"step": "AlH(acac)* → AlH* + acac*", "abbreviations": {"acac": "acetylacetonate, C5H7O2"}, "face": "η₂-CuAl(001)", "about": "Part of a network of reactions for the thermal atomic layer deposition of CuAl on itself. The slab was cut from the crystal at rev-vdW-DF2's lattice (a = 12.064, b = 4.085, c = 6.914 Å), and is 11.3 Å thick, with its lowest 70% of atoms held and Al and Cu outermost. That cell is monoclinic, with β = 124.9°. In rev-vdW-DF2 it had the lowest surface energy of 43 endings of 6 low-index faces that aren't polar, each in its smallest cell, at chemical potentials midway between those of the film's equilibria with its two neighbouring solids. In rev-vdW-DF2's tests of this slab with Cl, CO and an adatom, a finer k-mesh than the energies' moved an energy of adsorption by up to 0.02 eV (1.6%), a wider cell (where the site was the same) by 0.01 eV (1.1%), and more held layers by 0.05 eV (3.6%), where the percentages are of those energies' mean size. The film is taken to be this form of the crystal, though it may grow in another, or be amorphous.", "method": "Plane-wave PAW DFT in our DFT code. rev-vdW-DF2 made the structures and vibrations, from starts that learned potentials proposed, and r²SCAN+rVV10, optB88-vdW and RPBE are single points on those structures. optB88-vdW is close kin to rev-vdW-DF2, so their agreement shows little, and RPBE has no dispersion, so it binds large fragments too weakly. A star marks what is adsorbed. Each fragment is alone in its cell on a clean face, where a film that grows is crowded and rough. Energies are electronic, with no zero-point energy unless they say so. The slab is Al60Cu55, with its lowest 80 atoms held, in a cell of 1.23 nm² by 30 Å, with a dipole correction. Its k-mesh is 2×2 shifted for structures and 3×3 shifted for energies, which are extrapolated from a Gaussian smearing of 0.2 eV. Each energy had a search for lower electronic states. rev-vdW-DF2's also tested for a magnet, and the other methods have spin only where it found one. Wavenumbers are with the slab held still, so by the reduced mass the stretch of a bond to one of its atoms is too low, by up to about half where that atom is much the lighter. Reactants and products are each at their lowest found, and apart, from runs that aren't among those timed here. Atoms count as bonded within 1.22 times the sum of their covalent radii plus 0.1 Å, and hollows of different stacking aren't told apart.", "search": "The learned potential PET-MAD began 32 scans, and refined the lowest, which it also tried at 24 other places. Another learned potential climbed from 32 copies of the lowest tops. DFT tried 3 of the lowest paths, and a lower one may exist. Moves between sites and conformers are taken to be faster than the step. One calculator jumped between all these structures, which is the likely cause of any warning on its trajectory's energy.", "known_errors": ["Against 15 barriers of small molecules on Ru, Rh, Ir and NiAl, derived from measurements (three are those of functionals that match molecular beams, one of them RPBE), the mean absolute error was 0.41 eV (46% of the mean size) in rev-vdW-DF2, 0.50 (55%) in r²SCAN+rVV10, 0.35 (39%) in optB88-vdW and 0.16 (18%) in RPBE. On average rev-vdW-DF2 put the 7 from the gas 0.56 eV (77%) too low, the 5 splittings on the surface 0.29 eV (31%) too low and the 3 recombinations 0.28 eV (22%) too high. In rev-vdW-DF2, 29 differences between them of over 0.2 eV (0.87 on average) were 58% off, and 86% had the right sign. So rev-vdW-DF2 missed our pass mark (0.2 eV and 25%, with differences under 50% off and 85% right in sign). RPBE met it. Trends between faces are barely tested. No measured case had a halogen, a precursor or a large ligand, or was on Mo or a silicide.", "In all 26 whole reactions that were checked against tabulated enthalpies (of metal halides, carbonyls and RuO₄), all four methods put the way from the gaseous precursor to the film too far uphill, by a mean 1.6 to 1.9 eV a molecule (47% to 57% of the mean size). Their spread doesn't show this error, and how it's shared among the steps is unknown.", "A random 162 steps were searched again on PET-MAD alone, about three times as hard and from another seed. In rev-vdW-DF2 its top was over 0.1 eV lower (about 14% of a typical barrier) in 24, and that much higher in 11. Only 10 of the lower ones were converged saddles that lead to the products, and those were at most 0.5 eV lower.", "As a test of the program alone, VASP made r²SCAN+rVV10 single points on the same structures for 1099 steps of smaller fragments without spin. Its barriers differed from our DFT code's by a mean 0.004 eV (0.6% of their mean size), and by at most 0.03."], "outcome": "The top is a saddle that was converged on DFT's forces, with a negative curvature along its mode. DFT relaxations from its two sides gave the structures before and after it. Those could stop at 0.05 eV/Å, so either may be a shelf and no true minimum. It's the highest point of a path of several stages, not all of which DFT followed.", "top_above_the_reactants_eV": {"rev-vdW-DF2": 1.58, "r²SCAN+rVV10": 1.77, "optB88-vdW": 1.62, "RPBE": 1.25, "range": "0.52 eV, 33% of their mean size (0.19 eV without RPBE)"}, "reaction_energy_eV": {"rev-vdW-DF2": 0.89, "r²SCAN+rVV10": 1.0, "optB88-vdW": 0.92, "RPBE": 0.43, "range": "0.57 eV, 70% of their mean size (0.11 eV without RPBE)", "signs": "agree"}, "rates": {"about": "By transition-state theory, at kT/h over the highest in free energy of the top and the two sides, with no tunnelling, diffusion or count of equivalent paths. Where two fragments meet, a constant is per site, and is to be multiplied by both coverages. The adsorbate's atoms vibrate harmonically on a rigid slab, with imaginary modes and those under 50 cm⁻¹ raised to that, which understates the entropy of what is loosely bound.", "°C": [200, 300, 400], "forward": {"rev-vdW-DF2_zero_point_change_to_the_top_eV": -0.03, "rev-vdW-DF2_prefactor_over_the_top_at_300_°C_per_s": "5.1e+14", "log10_rate_constant_per_s": {"rev-vdW-DF2": [-2.0, 1.0, 3.1], "r²SCAN+rVV10": [-3.9, -0.6, 1.7], "optB88-vdW": [-2.3, 0.7, 2.9], "RPBE": [1.6, 3.9, 5.6], "range": [5.5, 4.5, 3.9], "range_without_RPBE": [1.9, 1.6, 1.4]}}, "backward": {"rev-vdW-DF2_zero_point_change_to_the_top_eV": -0.02, "rev-vdW-DF2_prefactor_over_the_top_at_300_°C_per_s": "4.7e+12", "log10_rate_constant_per_s": {"rev-vdW-DF2": [5.4, 6.7, 7.6], "r²SCAN+rVV10": [4.7, 6.1, 7.1], "optB88-vdW": [5.4, 6.7, 7.6], "RPBE": [4.0, 5.6, 6.6], "range": [1.4, 1.1, 1.0], "range_without_RPBE": [0.7, 0.6, 0.5]}}}, "in_rev-vdW-DF2": {"apart": {"AlH(acac)*": "Al to 2 Al and 1 Cu; C to 1 Al; O to 1 Al (×2)", "AlH*": "Al to 3 Al and 2 Cu; H to 1 Al", "acac*": "O to 1 Al (×2)"}, "along_the_path": {"before": {"eV_against_the_top_on_the_structures_mesh": -0.44, "parting_Al1–O7_Å": 1.9, "bonded": "Al to 3 Al and 2 Cu; O to 1 Al (×2); H to 1 Al"}, "top": {"eV_against_the_top_on_the_structures_mesh": 0.0, "parting_Al1–O7_Å": 2.88, "bonded": "Al to 2 Al; O to 1 Al (×2); H to 1 Al"}, "after": {"eV_against_the_top_on_the_structures_mesh": -0.66, "parting_Al1–O7_Å": 4.41, "bonded": "Al to 3 Al and 2 Cu; O to 1 Al (×2); H to 1 Al"}}, "at_the_top": {"bonds_to_the_slab_Å": {"Al1–Al(s)": [2.59, 2.85], "O7–Al(s)": [1.84], "O15–Al(s)": [1.81], "H16–Al(s)": [1.75]}, "own_bonds_Å": {"C2–C6": 1.5, "C6–O7": 1.31, "C6–C8": 1.4, "C8–C10": 1.41, "C10–C11": 1.5, "C10–O15": 1.28, "Al1–H16": 1.71}, "bader_charge_e": -1.45, "bader_charges_e": {"Al1": 0.51, "C2": 0.01, "C6": 0.7, "O7": -1.36, "C8": -0.03, "C10": 0.76, "C11": 0.01, "O15": -1.36}, "work_function_eV": {"clean": 4.09, "with_it": 3.41}, "largest_move_of_a_slab_atom_Å": 0.36, "wavenumbers_cm-1": "100i 45 58 68 92 102 120 126 144 172 191 206 236 307 361 448 485 490 511 608 627 791 923 939 992 1006 1008 1013 1080 1182 1254 1338 1342 1357 1398 1409 1411 1420 1429 1474 1523 2914 2918 2960 2975 3048 3049 3108", "structure_Å": "Al1 0.00 0.00 1.84; C2 1.20 -3.11 4.00; H3 0.60 -3.86 3.47; H4 1.56 -3.52 4.95; H5 0.54 -2.25 4.20; C6 2.32 -2.67 3.11; O7 1.94 -2.13 1.98; C8 3.65 -2.84 3.49; H9 3.83 -3.37 4.42; C10 4.79 -2.35 2.81; C11 6.17 -2.67 3.29; H12 6.16 -3.25 4.22; H13 6.74 -1.74 3.44; H14 6.70 -3.23 2.51; O15 4.67 -1.60 1.77; H16 1.60 0.56 1.62; Al(s) 1.87 1.03 -0.05; Al(s) -1.67 -0.69 -0.01; Al(s) 2.00 -2.64 0.21; Al(s) 5.23 -1.09 0.13"}}, "run_times": ["a search for a fragment's poses with the learned potential PET-MAD (131 atoms): 1,230 s on 16 vCPUs (Intel Xeon).", "a search for a step's saddles with the learned potential PET-MAD (131 atoms): 5,840 s on 16 vCPUs (Intel Xeon).", "rev-vdW-DF2 search for a saddle and its ends in our DFT code, with the learned potential PET-MAD choosing the steps, 2 runs (131 atoms): 534 to 4,877 s each on 16 vCPUs (AMD EPYC, Intel Xeon).", "rev-vdW-DF2 relaxation of a slab in our DFT code (115 atoms): 109 s on 16 vCPUs (Intel Xeon).", "rev-vdW-DF2 single point on a slab in our DFT code, with a search for lower electronic states, 3 runs (115 to 131 atoms): 36 to 940 s each on 16 vCPUs (AMD EPYC, Intel Xeon).", "r²SCAN+rVV10 single point on a slab in our DFT code, with a search for lower electronic states, 2 runs (115 to 131 atoms): 228 to 609 s each on 16 vCPUs (AMD EPYC, Intel Xeon).", "optB88-vdW single point on a slab in our DFT code, with a search for lower electronic states, 2 runs (115 to 131 atoms): 135 to 248 s each on 16 vCPUs (Intel Xeon).", "RPBE single point on a slab in our DFT code, with a search for lower electronic states, 2 runs (115 to 131 atoms): 85 to 174 s each on 16 vCPUs (AMD EPYC, Intel Xeon).", "searches for saddles and their ends with a learned potential, and not DFT (131 atoms): 29 s on one shared H100.", "rev-vdW-DF2 force constants of an adsorbate by finite differences in our DFT code, 3 runs (131 atoms): 921 to 2,590 s each on 16 vCPUs (Intel Xeon)."]}